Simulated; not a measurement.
{"formula": "Rb2WBr4Cl2", "space_group": "C2/m", "property": "orbital make-up of the electronic states", "method": {"name": "r²SCAN+U+rVV10 (U = 3 eV on W), with Löwdin's projections of the states", "program": "our DFT code", "known_error": "In our tests on eleven compounds of Cr to Ni, VASP's U, which acts on other orbitals than our DFT code's, gave the d states 1 to 9 points more of the valence edge, in one made the lowest empty state another band's, and moved the d states' centre up by up to 0.4 eV and the anion's p down by up to 0.6 in the five where those were compared, while another choice of orbitals often changes a share by 10 to 60% of itself."}, "notes": ["Our DFT code projects the states on free atoms' orbitals, made orthogonal by Löwdin's method, and our own script averages over energy, so counts and shares are approximate.", "A shell's centre is the mean energy of the middle 80% of its filled states, over all its element's atoms, and its marks are the means around their 10% and 90% points. Its count includes its share of the bonds, so a formally empty shell has one too.", "Energies are from the valence-band top, and states are counted down to −17 eV. A shell may have gaps between its marks, so its centre is a mean and needn't be a level. Weight in a distant band can pull a mark far out, and the centre too.", "The U lowers the filled states of the shell that it acts on and raises the empty ones, so these figures depend on its size.", "The shares of the highest filled and the lowest empty state are means over any states that are degenerate with them. Those within 0.3 eV can differ, since a flatter band nearby can outweigh that state.", "The rest of the states lies in shells that aren't named, such as most elements' outer s, or in no orbital, as between the atoms. Most metals' empty p shells aren't projected on, so their neighbours' counts and shares take in part of that weight.", "These states are calculated without spin–orbit coupling, which would split Br 4p, Rb 4p and W 5d.", "The remaining notes are on the crystal's structure and ground state.", "The magnetic orders were compared without spin–orbit coupling, which is strong on W, and can change which is lowest.", "r²SCAN+U+rVV10 can choose the wrong magnetic order, or give one to a crystal that really has none."], "caution": "The crystal's structure or ground state is in some doubt; see the notes after the results.", "structure": {"cell": {"a": 12.403, "b": 7.314, "c": 6.109, "beta": 97.67}, "sites": [["Rb", "4i", 0.3458, 0, 0.2283], ["W", "2a", 0, 0, 0], ["Br", "8j", 0.0976, 0.2484, 0.2501], ["Cl", "4i", 0.1466, 0, 0.789]], "relaxed_in": "r²SCAN+U+rVV10 (U = 3 eV on W)", "starting_structure": "a calculated one from the Alexandria database"}, "values": {"filled_shells": {"Rb 4p": {"electrons_per_atom": 6.0, "centre_eV": -9.84, "lower_mark_eV": -9.9, "upper_mark_eV": -9.8}, "W 5d": {"electrons_per_atom": 4.3, "centre_eV": null, "lower_mark_eV": null, "upper_mark_eV": -0.3}, "Br 4p": {"electrons_per_atom": 5.5, "centre_eV": -2.02, "lower_mark_eV": -3.9, "upper_mark_eV": -0.8}, "Cl 3p": {"electrons_per_atom": 5.5, "centre_eV": -2.77, "lower_mark_eV": -4.5, "upper_mark_eV": -1.1}}, "shares_within_0.3_eV_of_the_valence_band_top_percent": {"Br 4p": 46, "W 5d": 37, "Cl 3p": 15, "the rest": 2}, "shares_within_0.3_eV_of_the_conduction_band_bottom_percent": {"W 5d": 72, "Cl 3p": 14, "Br 4p": 10, "the rest": 3}, "shares_of_the_highest_filled_state_percent": {"W 5d": 38, "Br 4p": 38, "Cl 3p": 23, "the rest": 2}, "shares_of_the_lowest_empty_state_percent": {"W 5d": 75, "Cl 3p": 15, "Br 4p": 7, "the rest": 3}}, "ground_state": {"method": "r²SCAN+U+rVV10", "program": "our DFT code", "energy_above_hull_meV_per_atom": 24, "magnetic_order": "antiferromagnetic"}, "notes_on_the_results": {"notes": ["Part of W 5d lies far down, among the s bands, which pull its lower mark down to −7.7 eV, and can pull its centre too, which comes out at −3.36 eV, so neither is given as a value.", "The highest energy at which Rb 4p holds most of the states is −9.77 eV, and the next band begins 4.55 eV above that.", "The remaining notes are on the crystal's structure and ground state.", "The electrons with a U may settle in several states, and this is the lowest that a search found in this cell.", "The gap in r²SCAN+U+rVV10 may be too narrow, but a U on Mo or W can also open a gap in a crystal that is really a metal."]}, "run_times": {"this_property": ["Our DFT code, r²SCAN+U+rVV10 single point with density of states (18 atoms, 48 k-points, 360-point k-mesh for the density of states, spin-polarised): 79 s on 16 vCPUs (AMD EPYC)."]}}